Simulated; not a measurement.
{"formula": "Tm2O3", "space_group": "Ia-3", "property": "surface energy and band edges", "of": {"face": "(3 2 1)", "terminations": ["O (out of 3 O), with TmO (out of TmO4) at 0.46 Å, O (out of TmO2) at 1.00 Å, half a plane of Tm at 1.23 Å, TmO (out of TmO2) at 1.46 Å and Tm2O at 1.73 Å beneath it as cut", "O (out of TmO2), with half a plane of Tm at 0.24 Å, TmO (out of TmO2) at 0.47 Å, Tm2O at 0.73 Å, Tm at 0.84 Å, 3 O (out of TmO4) at 1.01 Å, TmO2 at 1.29 Å, 2 O (out of 3 O) at 1.48 Å and 2 Tm at 1.62 Å beneath it as cut"]}, "method": {"name": "r²SCAN on a slab", "program": "our DFT code"}, "notes": ["The cut isn't flat, but goes round some atoms.", "The cut breaks 16.9 Tm–O (2.20 to 2.29 Å) bonds per nm², for the two new faces together.", "The slab's two sides differ, so its energy and stress are their means, and any pair of numbers is in the order of the terminations.", "The slab is bare and stoichiometric. A learned potential (PET-OMat) chose its cut.", "The remaining notes are on the crystal's structure and ground state.", "Tm is calculated as trivalent, with its 4f electrons held in the core, so their moment and levels are left out. Its PAW file is pslibrary's, regenerated with an added f projector that was set by agreement with VASP.", "Tm's empty 4f level may really lie below the conduction band, and narrow the gap.", "The gap in r²SCAN is usually too narrow, unless a real 4f level lies inside it."], "caution": "Some of these results are doubtful; see the notes after them.", "values": {"mean_surface_energy_J_per_m2": null, "ionisation_energy_eV": null, "electron_affinity_eV": null}, "structure": {"cell": {"a": 10.385}, "sites": [["Tm", "8a", 0, 0, 0], ["Tm", "24d", 0.2833, 0, 0.25], ["O", "48e", 0.0979, 0.1412, 0.6299]], "relaxed_in": "r²SCAN", "starting_structure": "a measured one from the Crystallography Open Database", "slab": {"atoms": 240, "thickness_A": 16.7, "surface_cell": {"a": 8.99, "b": 22.63, "gamma": 97.6}}}, "ground_state": {"method": "r²SCAN", "program": "our DFT code", "energy_above_hull_meV_per_atom": 0, "magnetic_order_without_4f_moments": "none"}, "notes_on_the_results": {"notes": ["As cut, the slab has an electric field inside, from a polar cut or from charge that passes between its sides, and it wasn't relaxed. Another termination of this face needn't have one. Such a field tilts a slab's levels, and makes its energy depend on its thickness. So its figures are unreliable, and none is given as a value.", "The remaining notes are on the crystal's structure and ground state.", "Learned potentials relaxed some other structures of this formula and put them higher, and DFT didn't calculate them, so one may still be lower."], "on_the_method": {"known_error": "None applies, since it gives no value."}}, "run_times": {"this_property": ["The learned potential PET-OMat, first guess at the structure, which DFT may not use (40 atoms): 8 s on 4 vCPUs (Intel Xeon).", "The learned potential PET-OMat, screening and relaxations of candidate slabs, 7 runs: from 8 s (at most 128 atoms) to 3.6 min (at most 200 atoms, 5 faces) on 16 vCPUs (Intel Xeon), summing to 12 min.", "Our DFT code, r²SCAN relaxation in a fixed cell, 6 runs (cell with vacuum): from 33 s (80 atoms, 4 k-points, 5 steps) to 2.5 min (320 atoms, 2 k-points, 5 steps) on 16 vCPUs (AMD EPYC), summing to 8.0 min.", "Our DFT code, r²SCAN single point, 15 runs: from 12 s (40 atoms, 22 k-points) to 7.2 min (40 atoms, 504 k-points) on 16 vCPUs, summing to 27 min.", "Our DFT code, r²SCAN single point (40 atoms, 36 k-points): 65 s on 4 vCPUs (Intel Xeon).", "Our DFT code, r²SCAN single point (240 atoms, 21 k-points, cell with vacuum): 27 min on 32 vCPUs (Intel Xeon).", "Our DFT code, r²SCAN single point with band energies, 3 runs (cell with vacuum): from 2.6 min (120 atoms, 9 k-points, bands at 20 k-points) to 15 min (320 atoms, 2 k-points, bands at 9 k-points) on 16 vCPUs, summing to 21 min.", "Our DFT code, r²SCAN single point with band energies (40 atoms, 3×3×3 k-mesh, bands at 1 k-point): 21 s on 4 vCPUs (Intel Xeon).", "Our DFT code, HSE06 single point with band energies (40 atoms, 3×3×3 k-mesh, bands at 1 k-point): 2.5 min on 32 vCPUs (Intel Xeon).", "Our DFT code, HSE06 single point (160 atoms, 1 k-point, cell with vacuum): 20 min on 16 vCPUs (AMD EPYC).", "Our DFT code, HSE06 single point (80 atoms, 4 k-points, cell with vacuum): 51 min on 32 vCPUs (Intel Xeon).", "Our DFT code, HSE06 single point, out of memory (200 atoms, 2 k-points, cell with vacuum): 92 s on 16 vCPUs (AMD EPYC).", "Together these used 67 vCPU-hours.", "These runs were for 4 cuts of its faces together."]}}